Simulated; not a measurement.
{"material": "amorphous Al₄₅Si₃₉Hf₁₆ oxynitride with 43% N", "family": "amorphous high-κ oxides", "design": {"base": "Al", "second": "Hf", "second_percent": 16, "third": "Si", "third_percent": 39, "fourth": null, "fourth_percent": 0, "nitrogen": 43}, "nominal_atomic_percent": {"Al": 18.29, "Hf": 6.5, "N": 25.53, "O": 33.84, "Si": 15.85}, "method": "One cell of this glass, which learned potentials quenched from the melt and DFT then relaxed. One cell's values scatter about the glass's. Springs kept the hot anions from pairing. So fast a quench leaves more disorder than a real glass has, and the composition may really crystallise or unmix. VASP then calculated the cells in r²SCAN+rVV10 at one k-point, without spin. A cell counts as relaxed if no force is over 0.15 eV/Å. A learned potential proposes how the ions follow a strain or a field, and directions in which it slides are pinned. That can leave one cell's modulus a fifth too high. The moduli are Voigt's averages, an upper bound. Neighbours are counted within 1.32 times the cation's usual distance to its three nearest anions, and their means are over the cations. The mean bond length averages each kind of bond's median. The formation energy is from the elements' crystals and molecules, whose runs had their own cutoff and k-meshes, with no correction. The electrons' responses are plain r²SCAN's. The spectrum is of independent electrons on a finer mesh, with the empty bands raised by HSE06's shift. Tauc's line is fitted where α is 30,000 to 200,000 per cm, and no gap is given where it ends well below the cells' lowest transitions. The index is at 633 nm, from ε∞ in a finite field, with that spectrum's dispersion.", "check_against_measurements": {"summary": "Against measurements on dense films and bulk glasses of oxides and oxynitrides, this method's mean error, and its root-mean-square error in a change, were: density 1% low and 5% (45 cases); Young's modulus 18% low and 21% (29 cases); index 1% high and 3% (34 cases); dielectric constant κ 3% low and 37% (76 cases); Tauc gap 13% low and 23% (31 cases, and 1 with no value). Over amorphous materials of all sorts, they were 1% high and 2% for 50 bond lengths, and 1% high and 13% for 53 coordination numbers. No formation energy or thermal conductivity was compared.", "properties": {"density": {"bar": "met", "least_change_taken_as_resolved": "12%"}, "Young's modulus": {"bar": "missed, with an error in a change of 21% (23% among films), against a bar of 11% and 64% for predicting no change", "least_change_taken_as_resolved": "26%"}, "refractive index": {"bar": "missed, with an error in a change of 4.1% among films, against a bar of 3.5% and 19% for predicting no change", "least_change_taken_as_resolved": "7%"}, "dielectric constant κ": {"bar": "missed, with an error in a change of 37% (45% among films), against a bar of 15% and 90% for predicting no change", "least_change_taken_as_resolved": "57%"}, "Tauc gap": {"bar": "missed, with an error in a change of 23%, against a bar of 9% and 39% for predicting no change", "least_change_taken_as_resolved": "26%"}, "mean bond length": {"bar": "missed, with an error in a change of 2.7% among films, against a bar of 2% and 22% for predicting no change", "least_change_taken_as_resolved": "4%"}, "mean coordination number": {"bar": "missed, with an error in a change of 13% (15% among films), against a bar of 10% and 69% for predicting no change", "least_change_taken_as_resolved": "17%"}}}, "atoms_in_the_cell": {"Al": 18, "Hf": 7, "N": 26, "O": 34, "Si": 16}, "density_g_per_cm3": 4.466, "youngs_modulus_gpa": 160.496, "mean_coordination": 4.463, "mean_bond_length_angstrom": 1.849, "formation_energy_ev_per_atom": -2.295, "static_dielectric_constant": 11.511, "refractive_index": 1.94, "tauc_gap_ev": 4.483, "bulk_modulus_gpa": 127.049, "shear_modulus_gpa": 62.234, "electronic_dielectric_constant": 3.657, "hse06_gap_between_levels_at_gamma_ev": 4.164, "failures": [], "structure_from_the_learned_potential": {"cubic_cell_side_angstrom": 10.502, "positions_angstrom": {"Al": [[1.405, 4.83, 2.066], [7.128, 2.266, 5.305], [4.34, 3.869, 2.691], [0.776, 0.644, 9.485], [2.633, 7.456, 7.389], [0.686, 2.915, 7.443], [8.717, 4.687, 7.711], [8.155, 7.343, 6.561], [7.506, 10.227, 6.613], [4.186, 8.579, 1.691], [0.452, 6.163, 6.901], [8.537, 1.638, 8.35], [0.331, 9.57, 7.379], [8.488, 8.29, 1.315], [10.104, 0.842, 5.408], [5.571, 6.649, 6.953], [6.299, 6.132, 1.237], [10.492, 3.159, 0.196]], "Hf": [[3.192, 6.674, 4.14], [2.945, 1.904, 5.494], [0.421, 7.792, 4.493], [3.453, 10.386, 9.365], [6.905, 5.333, 4.192], [6.567, 8.525, 3.975], [7.47, 1.706, 1.699]], "N": [[1.1, 2.824, 1.67], [8.827, 3.026, 0.914], [6.818, 7.058, 5.314], [8.195, 8.05, 10.076], [9.766, 5.863, 8.789], [8.231, 8.868, 7.511], [9.926, 0.934, 3.443], [6.321, 2.87, 0.395], [6.986, 1.43, 7.118], [6.579, 3.964, 5.586], [4.147, 7.868, 6.303], [2.185, 1.174, 3.233], [1.758, 6.511, 5.55], [2.034, 5.815, 8.415], [0.967, 6.512, 2.776], [7.451, 5.456, 10.485], [4.581, 2.458, 6.565], [10.462, 2.246, 9.033], [3.485, 0.0, 5.272], [10.182, 4.31, 6.603], [3.924, 2.613, 1.392], [10.177, 8.73, 2.146], [4.663, 1.567, 9.234], [6.146, 9.817, 5.429], [7.495, 6.06, 7.704], [2.129, 0.687, 0.232]], "O": [[7.335, 7.282, 2.235], [3.056, 5.065, 2.667], [0.922, 7.928, 7.527], [0.625, 7.301, 0.064], [7.977, 0.361, 9.488], [0.967, 1.806, 6.053], [2.511, 8.326, 1.341], [8.933, 2.402, 5.308], [8.828, 4.826, 4.144], [8.054, 3.395, 8.773], [8.572, 9.204, 4.196], [4.832, 6.943, 0.608], [4.182, 10.104, 2.597], [4.732, 10.342, 7.564], [0.519, 3.399, 4.047], [4.833, 7.71, 3.159], [4.817, 9.282, 0.068], [10.202, 9.745, 9.167], [0.321, 9.669, 5.553], [2.245, 8.7, 3.861], [1.787, 0.032, 8.109], [4.699, 5.459, 4.853], [4.436, 5.042, 7.19], [5.847, 4.882, 2.447], [0.864, 4.787, 0.249], [2.375, 3.359, 7.513], [9.67, 6.927, 5.824], [6.913, 1.969, 3.536], [4.001, 4.131, 9.627], [8.027, 10.098, 1.856], [5.614, 7.332, 8.604], [4.035, 3.229, 4.348], [9.36, 0.572, 7.012], [3.262, 8.248, 8.976]], "Si": [[4.667, 7.84, 9.735], [9.324, 9.967, 2.948], [7.651, 3.776, 10.395], [3.211, 4.548, 8.261], [5.338, 1.455, 7.671], [4.705, 2.805, 10.383], [9.732, 3.822, 5.008], [8.569, 9.379, 9.091], [1.032, 7.757, 1.581], [8.142, 6.502, 9.302], [2.99, 10.163, 3.69], [4.886, 3.994, 5.759], [2.499, 1.729, 1.51], [0.749, 6.012, 9.616], [0.653, 2.022, 3.111], [4.604, 9.51, 6.11]]}}, "structure_relaxed_by_dft": {"cubic_cell_side_angstrom": 10.476, "positions_angstrom": {"Al": [[1.321, 4.88, 2.11], [7.075, 2.261, 5.333], [4.246, 3.943, 2.693], [0.775, 0.619, 9.486], [2.628, 7.437, 7.325], [0.69, 2.873, 7.435], [8.682, 4.657, 7.678], [8.163, 7.308, 6.545], [7.513, 10.221, 6.665], [4.188, 8.562, 1.671], [0.471, 6.118, 6.901], [8.525, 1.629, 8.383], [0.297, 9.528, 7.369], [8.47, 8.23, 1.311], [10.071, 0.837, 5.409], [5.604, 6.632, 6.897], [6.285, 6.096, 1.229], [10.45, 3.157, 0.208]], "Hf": [[3.28, 6.757, 4.228], [2.94, 1.93, 5.496], [0.407, 7.756, 4.489], [3.433, 10.353, 9.316], [6.893, 5.349, 4.15], [6.671, 8.544, 3.927], [7.416, 1.665, 1.723]], "N": [[1.072, 2.825, 1.676], [8.784, 2.969, 0.925], [6.833, 7.069, 5.29], [8.131, 8.004, 10.053], [9.728, 5.839, 8.758], [8.277, 8.834, 7.497], [9.866, 0.925, 3.447], [6.286, 2.84, 0.412], [6.984, 1.437, 7.164], [6.587, 3.986, 5.581], [4.154, 7.866, 6.228], [2.149, 1.178, 3.234], [1.785, 6.492, 5.548], [2.005, 5.764, 8.371], [0.719, 6.543, 2.722], [7.421, 5.413, 10.457], [4.622, 2.443, 6.514], [10.432, 2.222, 9.033], [3.524, 0.032, 5.234], [10.162, 4.27, 6.598], [3.871, 2.662, 1.405], [10.183, 8.881, 1.878], [4.616, 1.574, 9.217], [6.221, 9.82, 5.406], [7.461, 6.025, 7.671], [2.134, 0.674, 0.239]], "O": [[7.363, 7.179, 2.244], [2.974, 5.163, 2.708], [0.921, 7.901, 7.51], [0.656, 7.312, 10.464], [7.963, 0.34, 9.526], [0.962, 1.797, 6.025], [2.533, 8.174, 1.383], [8.893, 2.376, 5.307], [8.796, 4.793, 4.124], [8.036, 3.375, 8.766], [8.759, 8.947, 4.107], [4.847, 6.932, 0.59], [4.108, 10.115, 2.52], [4.747, 10.312, 7.539], [0.503, 3.405, 4.043], [4.906, 7.778, 3.154], [4.799, 9.262, 0.044], [10.181, 9.706, 9.166], [0.315, 9.65, 5.552], [2.233, 8.69, 3.868], [1.769, 0.04, 8.081], [4.75, 5.497, 4.852], [4.406, 5.03, 7.155], [5.779, 4.88, 2.436], [0.841, 4.786, 0.262], [2.394, 3.299, 7.478], [9.672, 6.857, 5.829], [6.867, 1.941, 3.558], [3.99, 4.139, 9.598], [7.879, 9.996, 1.992], [5.617, 7.353, 8.537], [3.971, 3.297, 4.359], [9.338, 0.579, 7.025], [3.254, 8.2, 8.922]], "Si": [[4.666, 7.817, 9.683], [9.346, 9.918, 2.896], [7.616, 3.737, 10.384], [3.198, 4.523, 8.227], [5.333, 1.464, 7.675], [4.671, 2.809, 10.374], [9.689, 3.797, 5.01], [8.554, 9.332, 9.098], [0.988, 7.759, 1.522], [8.1, 6.462, 9.272], [2.975, 10.163, 3.675], [4.895, 3.998, 5.746], [2.477, 1.731, 1.515], [0.739, 5.985, 9.577], [0.624, 2.025, 3.112], [4.649, 9.515, 6.055]]}}, "run_times": ["melt and quench on the learned potential PET-MAD-S 1.6 (with VASP's single points, to correct its pressure), 6 runs (96 to 101 atoms): 4,560 to 11,738 s each on 4 vCPUs (AMD EPYC).", "r²SCAN+rVV10 relaxation in VASP, 6 runs (96 to 101 atoms): 192 to 751 s each on 16 vCPUs (AMD EPYC, Intel Xeon).", "r²SCAN response to a field in VASP, 4 runs (96 to 101 atoms): 756 to 2,636 s each on 16 vCPUs (AMD EPYC).", "r²SCAN+rVV10 force constants in VASP, 4 runs (96 to 101 atoms): 383 to 1,116 s each on 16 vCPUs (AMD EPYC, Intel Xeon).", "r²SCAN+rVV10 elastic constants in VASP, 6 runs (96 to 101 atoms): 791 to 1,776 s each on 16 vCPUs (AMD EPYC, Intel Xeon).", "HSE06 levels in VASP, 4 runs (96 to 101 atoms): 125 to 270 s each on 16 vCPUs (AMD EPYC, Intel Xeon).", "r²SCAN optical spectrum in VASP, 4 runs (96 to 101 atoms): 331 to 463 s each on 16 vCPUs (AMD EPYC, Intel Xeon)."]}